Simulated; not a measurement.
{"formula": "Mn3PdN", "space_group": "Pm-3m", "property": "magnetocrystalline anisotropy and orbital moments", "method": {"name": "r²SCAN with spin–orbit coupling, in the projected form, by second variation, summed by tetrahedra, without the spins' canting", "program": "dft", "known_error": "On 20 ferromagnetic metals in our tests, given their measured structures and orders, it had the measured easy direction for 16 and the anisotropy constant within a factor of two for 10, but another order can reverse its sign. r²SCAN has no unique form for spins that can tilt. On 60 random magnets with small cells, in the DFT code but with smearing, older PAW data and coarser k-meshes, the spin–orbit part in its multicollinear form, which we trust less, differed from the projected form's by a median of 21%, and had the other sign for 6."}, "notes": ["The anisotropy is for 0 K, and includes the dipolar energy. We haven't tested the orbital moments against measurements.", "The remaining notes are on the crystal's structure and ground state.", "r²SCAN can give a metal moments that are too large, or that the real one lacks, and can choose the wrong order.", "r²SCAN's large moments on Mn made several metals' volumes over 5% too large in our tests."], "caution": "Some of these results are doubtful; see the notes after them.", "structure": {"cell": {"a": 3.979}, "sites": [["Mn", "3c", 0, 0.5, 0.5], ["Pd", "1a", 0, 0, 0], ["N", "1b", 0.5, 0.5, 0.5]], "relaxed_in": "r²SCAN", "starting_structure": "a measured one from the Crystallography Open Database"}, "values": {"anisotropy_constant_MJ_per_m3": 0.14, "anisotropy_energy_meV_per_magnetic_atom": 0.019, "easy_axis": "c", "direction_is_clear_of_the_k_point_error": true, "orbital_moments_μB": {"spins along c": {"Mn": 0.008, "Pd": 0.021}, "spins along a": {"Mn": 0.006, "Pd": 0.012}}}, "ground_state": {"method": "r²SCAN", "program": "dft", "energy_above_hull_meV_per_atom": 0, "magnetic_order": "antiferromagnetic"}, "notes_on_the_results": {"notes": ["In the calculated order, spins are opposed in 2/3 of the Mn–Mn pairs at 2.81 Å and in 1/3 at 3.98 Å. The real crystal's pattern can be another.", "Spin–orbit coupling is added to the collinear state by second variation. In r²SCAN the spin moments within atomic spheres are Mn ±3.32 and ±3.14; Pd ±0.13 μB.", "The easy axis is c. Spins at right angles to it, along a, cost 0.0188 meV per magnetic atom more, so K = 0.143 MJ/m³, to within about 0.026 from the k-points and how they are summed. The order has less symmetry than the crystal, and this is for the domain whose spins are reversed by the shortest step along c and kept by that along a.", "In meV per magnetic atom, the energy along a less that along c is made of +0.0048 from spin–orbit coupling in second variation with smearing, −0.0007 from removing the smearing and +0.0147 from the dipolar fields between the atoms (without a sample's shape). Half the change in each element's spin–orbit energy is Mn −0.0085, Pd +0.0137, N +0.0003. That splits what two elements cause together equally between them, and would add up to the first part if second order were exact.", "Orbital moments are means over a site's atoms, projected on orthogonalised (Löwdin) atomic orbitals, in second variation, and positive where parallel to the atom's spin.", "The elements' parts nearly cancel, so second variation may be far off a self-consistent result.", "The dipolar part is summed over the spin density of the run without spin–orbit coupling. It leaves out each atom's field on itself, taking an atom to be all the points that lie nearest to it. With touching spheres as the atoms, it would be +0.0157 meV per magnetic atom, in place of +0.0147.", "In its projected form, r²SCAN sees the spin density only along the direction that is being tested, so a tilt of the spins away from that direction has no exchange field. Symmetry lets the spins cant when they lie along some of these directions. The projected form leaves out the energy of that canting, which can exceed the whole anisotropy, and reverse its sign.", "The finest k-mesh has 3,240 points. The directions' energies are summed on it by tetrahedra, which have no smearing but converge more slowly with the k-mesh. The density, the spin and orbital moments and the elements' shares have a Gaussian smearing of 0.1 eV. The PAW data and the cutoff, of 561 eV, are the defaults of the DFT code.", "The remaining notes are on the crystal's structure and ground state.", "In its magnetic order, a distortion strains the crystal by up to 1.2% and shifts atoms by up to 0.05 Å, which is averaged out in the structure that is given."]}, "run_times": {"this_property": ["r²SCAN single point (10 atoms, 405 k-points, spin-polarised): 34 s on 4 vCPUs (Intel Xeon).", "NumPy and SciPy, dipolar sum over the spin density: 4 s on 4 vCPUs (Intel Xeon).", "r²SCAN single point with force-theorem magnetic anisotropy, continued from the converged state (10 atoms, 405 k-points, 3,240-point k-mesh for the non-self-consistent bands, spin-polarised): 9.3 min on 4 vCPUs (Intel Xeon).", "Together these used 40 vCPU-minutes."]}}